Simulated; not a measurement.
{"formula": "BaTi8O16", "space_group": "I-4", "property": "refractive index and optical absorption", "method": {"name": "r²SCAN+U by independent particles, moved to HSE06's gap, without excitons, local fields, phonons or spin–orbit coupling", "program": "dft", "known_error": "We have no test on magnets, and in our tests on 54 other crystals with direct gaps over 1.2 eV, it missed the refractive index measured below the gap by 3% on average."}, "notes": ["HSE06 can hold up moments and open a false gap in a compound that is really a metal, as many with one d electron or a mixed valence are.", "The onsets share the error of HSE06's gap. In our tests on seven magnetic oxides of Ti or V, HSE06's gap was 0.9 to 2.2 eV wider than the measured one.", "The remaining notes are on the crystal's structure and ground state.", "r²SCAN+U can choose the wrong magnetic order, or give one to a crystal that really has none.", "A U can give moments to a compound with one d electron that really has none, as it does the metal SrVO₃, and VO₂, whose ions really pair.", "With a U, an order of the d orbitals can distort a crystal far more than it really does."], "caution": "Some of these results are doubtful; see the notes after them.", "values": {"refractive_index_at_long_wavelengths": 2.39, "electronic_permittivity": 5.73, "refractive_index_at_589_nm": 1.96, "refractive_index_at_589_nm_by_polarisation": {"across c": 2.07, "along c": 1.9}, "birefringence_at_long_wavelengths": 0.335, "birefringence_at_589_nm": 0.209, "abbe_number": null, "onset_of_direct_absorption_at_1_per_μm_eV": 1.28, "onset_above_band_gap_eV": 0.05, "onset_of_direct_absorption_at_10_per_μm_eV": 1.46, "direct_absorption_at_589_nm_per_μm": 12, "efficiency_of_an_ideal_solar_cell_0.5_μm_thick_by_direct_absorption_percent": 29.6}, "structure": {"cell": {"a": 14.339, "c": 5.965}, "sites": [["Ba", "2a", 0, 0, 0], ["Ba", "2c", 0, 0.5, 0.25], ["Ti", "8g", 0.0876, 0.2332, 0.5001], ["Ti", "8g", 0.0906, 0.7361, 0.7551], ["Ti", "8g", 0.0943, 0.2457, 0.0023], ["Ti", "8g", 0.095, 0.7448, 0.2469], ["O", "8g", 0.0207, 0.6773, 0.9963], ["O", "8g", 0.0229, 0.1778, 0.2453], ["O", "8g", 0.0231, 0.6806, 0.5049], ["O", "8g", 0.0249, 0.1781, 0.7543], ["O", "8g", 0.143, 0.313, 0.2532], ["O", "8g", 0.1453, 0.8182, 0.9866], ["O", "8g", 0.1483, 0.3084, 0.7457], ["O", "8g", 0.1492, 0.812, 0.5129]], "relaxed_in": "r²SCAN+U (U = 1.4 eV on Ti)", "starting_structure": "a calculated one from the Alexandria database"}, "ground_state": {"method": "r²SCAN+U", "program": "dft", "energy_above_hull_meV_per_atom": 4, "magnetic_order": "antiferromagnetic", "kind_of_order_is_decided_in_this_method": false}, "notes_on_the_results": {"notes": ["Every transition is moved up by 0.67 eV, which makes the least direct gap 1.24 eV, as in HSE06. That is also its band gap, to within 0.02 eV. The calculated cell, of 100 atoms, is nearly 8 copies of a smaller one, whose bands it folds together, so the least direct gap here may be an indirect gap of that smaller cell.", "The transition across r²SCAN+U's least direct gap is forbidden or nearly so: its Kane energy 2|p|²/m is under 0.01 eV. No transition at that point up to 3.0 eV higher has a mean Kane energy of 1 eV.", "The polarisations' onsets lie close together: their spread, from where one reaches 1 per μm to where all do, is 0.03 eV.", "Up to 8 eV, the mean ε₂, smoothed by 0.1 eV, has peaks of 3.1 at 1.6 eV and 7.1 at 5.3 eV.", "Light of 589 nm lies above the direct gap, so the index there is the real part of a complex one, which we haven't tested and which can change fast with the wavelength. The mean index doesn't rise from 656 nm to 486, where it is 2.30 and 2.00, so it has no Abbe number.", "Sunlight (AM1.5G) offers 38.6 mA/cm² above the band gap of 1.23 eV, of which a film 500 nm thick on a mirror, with no reflection at its front, absorbs 34.6. With only the radiative loss of a perfect absorber with that gap, a film's efficiency would be 29.6%. That is as uncertain as the absorption near the edge.", "The shift exceeds the gap that it corrects, so the strength of the absorption near the edge is uncertain. Where that absorption is strong, the index is uncertain too, even at long wavelengths. In a magnet one shift for all transitions is crude, and those within an ion's own shell, which colour many such crystals, are missing.", "The order of its spins splits polarisations that the given structure makes alike, so the spread of the onsets is unsure, and the birefringence may owe something to that order.", "The remaining notes are on the crystal's structure and ground state.", "The crystal's relaxation began in space group I4_1/a with 50 atoms in the primitive cell, and didn't keep that symmetry.", "Against the structure on which the magnetic orders were first compared, the lowest one's relaxation shifts atoms by up to 0.07 Å."]}, "run_times": {"this_property": ["HSE06 single point with band energies (100 atoms, 6 k-points, bands at 3 k-points, spin-polarised): 8.9 min on 32 vCPUs (AMD EPYC).", "r²SCAN+U single point with independent-particle optics (100 atoms, 96 k-points, 857 bands, k·p interpolation between the k-points, spin-polarised): 56 min on 32 vCPUs (Intel Xeon).", "r²SCAN+U single point with independent-particle optics (100 atoms, 96 k-points, 1 k-point for the optics, 303 empty bands, spin-polarised): 54 min on 32 vCPUs (Intel Xeon).", "Together these used 64 vCPU-hours."]}}